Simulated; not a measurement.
{"formula": "Fe2WAl", "space_group": "P4/mmm", "property": "optical response and colour of a metal", "method": {"name": "r²SCAN", "program": "dft", "known_error": "In our tests on 21 metals, its reflectance near 633 nm missed the measured one by 4 percentage points in the median, but by 19 to 28 in copper, TiN and AuAl₂, and in an earlier test by 38 in VN."}, "notes": ["The spectrum is that of independent particles, without local fields or spin–orbit coupling. The free electrons' damping isn't calculated, but taken as 0.1 eV. The transitions between bands are smeared by 0.1 eV, and their lifetimes, which would smooth peaks and dips, are left out.", "A reflectance is a flat surface's at normal incidence, and the colour is that of its mirror reflection in daylight. They and ε are means over polarisations. The film is free-standing and has that mean ε, and the sunlight is AM1.5G. The sphere is far smaller than the wavelength, and a value for a range is a mean over photon energy. The dip is the lowest clear local minimum from 390 to 750 nm, and its place is only rough.", "These are the figures of the magnetic order that is given, and can change much with that order. The plasma energy and colour can be far off if the moments are false.", "The lowest plasmon is taken as the first energy at which ε₁ rises through zero with an ε₂ under 2, or under 5 if that zero is sharp. The strongest peak of energy loss can lie far higher. Over 8 eV ε₁ often grazes zero, so the plasmon can be many eV wide, and another zero could have counted. Its energy hasn't been tested against measurement.", "The remaining notes are on the crystal's structure and ground state.", "r²SCAN puts the magnetic metals Cr, Fe and Co too low in energy beside many of their compounds, so one that has been made can seem unstable, most of all where that element is among its competing phases.", "r²SCAN can give a metal moments that are too large, or that the real one lacks, and can choose the wrong order."], "caution": "The crystal's structure or ground state is in some doubt; see the notes after the results.", "values": {"unscreened_plasma_energy_of_free_electrons_eV": 3.44, "least_unscreened_plasma_energy_over_polarisations_eV": 2.5, "polarisation_of_plasmon_and_onset": "across c", "lowest_plasmon_eV": 21.65, "interband_onset_eV": null, "reflectance_percent": {"450 nm": 48, "550 nm": 51, "633 nm": 49, "650 nm": 49}, "permittivity_at_633_nm": {"ε1": 5.3, "ε2": 18}, "dip_in_reflectance": {"wavelength_nm": 420, "reflectance_percent": 46}, "interband_ε2": {"0.5 eV": 34, "0.75 eV": 40, "1 eV": 45, "1.25 eV": 35, "1.5 eV": 29, "2 eV": 18, "3 eV": 17, "5 eV": 13}, "colour_CIELAB": {"L*": 76, "a*": -1, "b*": 2, "C*": 2}, "sunlight_absorbed_by_an_opaque_piece_percent": 44, "daylight_through_a_10_nm_film_percent": 22, "width_of_hyperbolic_range_eV": 0.0, "absorption_of_a_small_sphere_in_water_um2_per_um3": {"400 to 700 nm": 12, "700 to 1350 nm": 4.7}, "mean_interband_ε2_from_800_to_2500_nm": 37}, "structure": {"cell": {"a": 2.937, "c": 6.037}, "sites": [["Fe", "2g", 0, 0, 0.2547], ["W", "1c", 0.5, 0.5, 0], ["Al", "1d", 0.5, 0.5, 0.5]], "relaxed_in": "r²SCAN", "starting_structure": "a calculated one from the Open Quantum Materials Database"}, "ground_state": {"method": "r²SCAN", "program": "dft", "energy_above_hull_meV_per_atom": 134, "magnetic_order": "antiferromagnetic"}, "notes_on_the_results": {"notes": ["The free electrons' plasma energy is 3.44 eV (3.8 across c and 2.5 along c). The plasmon is given for light polarised across c, where the crystal conducts best. That polarisation's ε₁ first rises through zero at 0.67 eV, but with an ε₂ of 40 that is too damped to count as a plasmon. The lowest zero that is sharp, or has little loss, is the plasmon at 21.65 eV.", "Up to 8 eV, the mean ε₂ of the transitions between bands has a local peak of 45 at 1.0 eV. For light polarised across c, the ε₂ of the transitions between bands is already over 1 at 0.3 eV, the lowest energy that is looked at, so no onset is given. A clear window, in which it stays under 1 just above the plasmon, is looked for only where the plasmon lies under 5 eV.", "At 633 nm, by axis, ε is 8.0 + 17i across c and −0.29 + 19i along c. Depending on the polarisation, it reflects 46% across c and 53% along c, a contrast of 7 points.", "The absorption of a small sphere of it in water has no strong, clear peak between 0.5 and 5 eV, but rises to 41 μm² per μm³ by 5 eV. The sphere's plasmon needs ε₁ near −3.5 and a small ε₂.", "From 1.52 eV to 1.97 eV, ε₁ is negative for one polarisation and positive for another, and that is the widest of several such stretches. But to count as hyperbolic it has to be larger in size than ε₂ in both, and no such range is 0.05 eV wide. Within that stretch it comes nearest at 1.80 eV, where ε is 3.3 + 18i across c and −3.5 + 24i along c.", "The remaining notes are on the crystal's structure and ground state.", "Another structure of this formula, one from the Materials Project in space group Fm-3m, lies 70 meV per atom below the crystal."]}, "run_times": {"this_property": ["r²SCAN single point with independent-particle optics (8 atoms, 800 k-points, 400-point k-mesh for the optics, 115 bands, k·p interpolation between the k-points, spin-polarised): 2.1 min on 4 vCPUs (AMD EPYC)."]}}